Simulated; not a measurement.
{"formula": "Ba3Ac2UAs6", "space_group": "C2/m", "property": "effective masses", "method": {"name": "r²SCAN+rVV10 without spin–orbit coupling or phonons, as the bare bands' conductivity masses, averaged over each edge's carriers at 300 K", "program": "The DFT code and BoltzTraP2 26.3.1"}, "notes": ["A carrier's mass is the harmonic mean over directions.", "The distance to the next band is the least at one k-point, among the states within 0.1 eV of the edge.", "A density-of-states mass gives the effective density of states at 300 K, and can lie under the conductivity mass where a band isn't parabolic.", "In reality an actinide's 5f bands are much changed by spin–orbit coupling and by correlation, which are left out, so the figures for any edge that is made of them are only a rough guide.", "Coordinates of k are in the reciprocal axes of the conventional cell.", "The remaining notes are on the crystal's structure and ground state.", "With spin–orbit coupling a gap in r²SCAN+rVV10 is usually too narrow, so it needn't be nearer the real one than the gap without."], "caution": "Some of these results are doubtful; see the notes after them.", "values": {"electron_mass_mₑ": 29, "electron_masses_by_direction_mₑ": {"at 8° from a": 26, "along b": 26, "at 8° from the normal to the ab plane": 35}, "electron_density_of_states_mass_mₑ": 14, "effective_density_of_conduction_states_at_300_K_per_cm3": 1.4e+21, "conduction_bottom_at": "near k = (0.65, 0, −0.33)", "distance_to_the_next_conduction_band_eV": 0.13, "hole_mass_mₑ": 1.6, "hole_masses_by_direction_mₑ": {"at 11° from a": 1.1, "along b": 2.1, "at 11° from the normal to the ab plane": 2.1}, "hole_density_of_states_mass_mₑ": 4.3, "effective_density_of_valence_states_at_300_K_per_cm3": 2.3e+20, "valence_top_at": "near k = (0.14, 1, 0.36)", "distance_to_the_next_valence_band_eV": 0.07}, "structure": {"cell": {"a": 7.768, "b": 13.432, "c": 7.946, "beta": 109.08}, "sites": [["Ba", "2a", 0, 0, 0], ["Ba", "4g", 0, 0.329, 0], ["Ac", "4h", 0, 0.1659, 0.5], ["U", "2d", 0, 0.5, 0.5], ["As", "4i", 0.2746, 0, 0.7149], ["As", "8j", 0.2209, 0.3503, 0.7143]], "relaxed_in": "r²SCAN+rVV10", "starting_structure": "a calculated one from the Alexandria database"}, "ground_state": {"method": "r²SCAN+rVV10", "program": "dft", "energy_above_hull_meV_per_atom": 49, "magnetic_order": "none"}, "notes_on_the_results": {"notes": ["The conduction band comes within 0.02 eV of its bottom at a point near k = (0.14, 1, 0.36) too.", "HSE06 puts the conduction bottom at zone-boundary point k = (0, 1, 0), so the electrons' masses may differ from these.", "The remaining notes are on the crystal's structure and ground state.", "At its size, the gap in r²SCAN+rVV10 is typically 20 to 40% too narrow, by our tests, and can be under half the real one."], "on_the_method": {"known_error": "We have no test on bands as narrow as its electrons', whose masses depend strongly on the functional, and whose real carriers often hop as small polarons."}}, "run_times": {"this_property": ["r²SCAN+rVV10 single point with band energies, 6 runs (12 atoms, 63 k-points): from 35 s (bands at 10 k-points) to 96 s (bands at 320 k-points) on 16 vCPUs (Intel Xeon), summing to 6.7 min.", "r²SCAN+rVV10 single point with band energies (12 atoms, 63 k-points, bands at 2 k-points): 38 s on 4 vCPUs (AMD EPYC).", "BoltzTraP2, band interpolation and Boltzmann transport (12 atoms, 12 bands, 556 irreducible k-points): 27 s on 4 vCPUs (Intel Xeon).", "Together these used 1.9 vCPU-hours."]}}